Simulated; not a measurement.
{"formula": "Zn2Si2SbAs3", "space_group": "C2", "property": "point defect", "of": {"defect": "O on Sb's site"}, "method": {"name": "r²SCAN supercell at one k-point, searched from several starting structures in PBEsol, corrected for its size, and set against HSE06's band edges", "program": "VASP 6.6.1, with our DFT code for the band edges and the permittivity, and pydefect 0.10.1 for the correction"}, "notes": ["Charges from +1 to −1 were calculated, in a supercell of 48 atoms whose images lie 10.6 Å apart. There, at one mean-value k-point, away from Γ, VASP relaxed eleven defect structures with PBEsol, and then, with r²SCAN, the best at each charge that the defect held. A relaxation stops, often at its first step in the second functional, once it is predicted to gain under 4 meV more in the first or 8 meV in the second, and that gain is counted. One that runs out of steps may have up to 50 meV left. The size correction (after Kumagai and Oba) uses a static permittivity of 13.1 to 13.9 by axis.", "O₂ is taken as no richer than at 1000 K and 1 bar, and all else is at 0 K.", "Only the nearest neighbours are listed, so longer bonds may be left out."], "caution": "Some of these results are doubtful; see the notes after them.", "structure": {"cell": {"a": 12.498, "b": 5.71, "c": 5.738, "beta": 116.67}, "sites": [["Zn", "4c", 0.1306, 0, 0.8673], ["Si", "4c", 0.1291, 0.5255, 0.3906], ["Sb", "2a", 0, 0.2702, 0], ["As", "2b", 0, 0.755, 0.5], ["As", "4c", 0.2499, 0.2658, 0.7359]], "relaxed_in": "r²SCAN", "starting_structure": "a calculated one, made by putting other elements into a structure from the Materials Project or the Crystallography Open Database and relaxing it with the learned potential PET-OMat"}, "values": {"host_band_gap_eV": 1.38, "stable_charges": [1, -1], "transition_levels": [{"charges": "+1/-1", "above_valence_band_eV": 0.89, "below_conduction_band_eV": 0.49}], "formation_energy_with_fermi_level_at_valence_band_top_eV": {"+1": 1.67, "0": 2.85, "-1": 3.44}, "formation_energy_with_fermi_level_in_mid_gap_eV": 2.36, "growth_for_these_energies": {"favours_the_defect": "most", "chemical_potentials_from_elements_at_0_K_eV": {"O": -4.53, "Sb": -0.15}, "in_equilibrium_with": ["the phases into which the crystal would decompose, in its place", "elemental Si", "elemental Zn", "solid ZnSb₂ (structure by analogy)", "solid SiO₂ from the Materials Project"]}, "capture_of_a_carrier": {"charge_before": 0, "captures": "electron", "zero_phonon_line_eV": 0.78, "relaxation_energy_eV": 0.94, "mean_phonon_energy_meV": null, "huang_rhys_factor": null, "classical_barrier_to_nonradiative_capture_eV": null, "emission_peak_if_radiative_eV": null, "emission_width_at_300_K_eV": null}}, "ground_state": {"method": "r²SCAN", "program": "our DFT code", "energy_above_hull_meV_per_atom": 32, "magnetic_order": "none"}, "notes_on_the_results": {"notes": ["Aligned by the mean electrostatic potential, HSE06's valence-band top lies 0.21 eV below r²SCAN's, and its conduction-band bottom 0.15 eV above r²SCAN's, whose gap is 1.02 eV with the supercell's settings. These values leave out spin–orbit coupling, which narrows the ground state's gap by 0.09 eV. Unless it is said below, a deep level stays put while those edges move, so its depth changes by that edge's shift.", "The level (+1/−1) takes more than one electron at once (negative U), and there the charge 0 lies 0.29 eV higher.", "At a charge of +1, it has 2 Si at 1.71 Å, where Sb had 2 Si at 2.55 Å and 2 Zn at 2.60 Å (of which 2 Zn are now 3.57 to 3.65 Å away), and lies 1.0 Å off the site. At a charge of −1, it has 1 Si at 1.65 Å and 2 Zn at 2.13 Å, where Sb had 2 Si at 2.55 Å and 2 Zn at 2.60 Å (of which 1 Si is now 3.06 Å away), and lies 0.9 Å off the site, and one Zn atom has moved 0.7 Å towards the defect's site.", "These energies put the crystal 32 meV per atom above its competing phases of other formulas, so it is taken as level with them, which narrows the chemical potentials' range or fixes them.", "At a charge of 0 the defect can capture an electron from the conduction-band bottom, which frees 0.78 eV. The atoms then rearrange, by 13.9 amu^½ Å in mass-weighted distance, and give 0.94 eV to phonons, which is more than that, so it gives off no light. An atom moves by 1.5 Å or more, so that distance is too long if a like site lies nearer. By the forces that set off that motion, the phonons' mean energy is 21 meV, and so the Huang–Rhys factor is 46. The two states' parabolas cross 0.01 eV up, which is the classical barrier to capture without light. Any error in HSE06's gap passes into these energies. This capture is at the level (0/−1), 0.60 eV above the valence-band top and 0.78 eV below the conduction-band bottom. That isn't among the levels above, since the state at a charge of 0 misses being stable by 0.29 eV where it comes nearest. In that state, with one unpaired electron and 48% of the atoms' spin on one Si and one As, it has 2 Si at 1.68 to 1.72 Å, where Sb had 2 Si at 2.55 Å and 2 Zn at 2.60 Å (of which 2 Zn are now 3.48 to 3.52 Å away), and lies 1.0 Å off the site. One pair of parabolas doesn't describe so long a move, so the phonons' energy, the Huang–Rhys factor and the barrier can't be trusted. In our tests in GaN, this method's emission peaks were 0.15 to 0.9 eV too low.", "The remaining notes are on the crystal's structure and ground state.", "Without spin–orbit coupling, a narrow gap in r²SCAN of a compound of Sb, Te, Hg or Tl can be too wide as well as too narrow."], "on_the_method": {"known_error": "Twenty donors' levels were 0.15 eV from measured ones on average, but the seven deeper than 0.1 eV were 0.4 off and the worst 1.4; formation energies were 0.5 eV off for Schottky and Frenkel pairs, nearly all in halides, and a like calculation of neutral oxygen vacancies was 0.8 eV off."}}, "run_times": {"this_property": ["Our DFT code, r²SCAN single point (8 atoms, 48 k-points): 6 s on 4 vCPUs (AMD EPYC 9R45).", "Our DFT code, HSE06 single point with band energies (8 atoms, 75 k-points, bands at 2 k-points): 1.7 min on 16 vCPUs (AMD EPYC).", "Our DFT code, r²SCAN single point with band energies (8 atoms, 5×5×5 k-mesh, bands at 4 k-points): 13 s on 4 vCPUs (Intel Xeon 6975P-C).", "Our DFT code, r²SCAN DFPT Γ-point phonons, permittivity and Born charges with their ground state (8 atoms, 128 k-points, 432-point k-mesh for the density and further k-points of its own for the field's response): 4.8 min on 16 vCPUs (AMD EPYC).", "pydefect, finite-size charge corrections, 12 runs: 2 to 4 s each on 4 vCPUs (AMD EPYC), summing to 37 s.", "Its runs, timed or not, include those on the perfect crystal, and any on an element, but not those behind its hull of competing phases."]}}